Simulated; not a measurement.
{"formula": "EuGe2I6", "space_group": "C2/m", "property": "magnetic ordering temperature, exchange couplings and magnons", "method": {"name": "r²SCAN+U (U = 5.4 eV on Eu) linear response, with a classical Monte Carlo", "program": "The DFT code and UppASD 6.0.2", "known_error": "It gave 0.5 to 2.9 times the measured one, and came within a quarter for none."}, "notes": ["These values belong to the calculated collinear order, which may well not be the real one, and another order would have others.", "The spins are turned slightly, with all the electrons free to relax, and the energy is mapped on E = −Σ J e·e over pairs of unit vectors, so a positive J favours parallel spins.", "The model leaves out anisotropy, which can hold a collinear order against a small gain.", "The Curie–Weiss temperature is much rougher than an ordering temperature, and can have the wrong sign where couplings compete.", "A coupling's neighbours are the number of such pairs that an atom of its first site has, on average.", "With the same couplings, quantum spins S would have mean-field and Curie–Weiss temperatures (S + 1)/S times as large as these classical ones.", "The model leaves out the spins' dipolar energy, which matters where they order at a few kelvin.", "With a U the couplings and magnons may still be too strong. Classical spins order too low, which can hide that in the temperature.", "The values leave out spin–orbit coupling.", "The remaining notes are on the crystal's structure and ground state.", "r²SCAN can make the volume of a compound of divalent Eu 5% too small.", "r²SCAN puts europium's filled 4f states too high, so the real gap may be much wider than r²SCAN's.", "The ground state's two gaps alone don't show whether spin–orbit coupling has inverted the bands.", "With spin–orbit coupling a gap in r²SCAN+rVV10 is usually too narrow, unless the bands are inverted, so it needn't be nearer the real one than the gap without.", "r²SCAN+rVV10 can choose the wrong magnetic order, or give one to a crystal that really has none."], "caution": "Some of these results are doubtful; see the notes after them.", "values": {"curie_temperature_K": null, "mean_field_temperature_K": null, "curie_weiss_temperature_K": 5.2, "model_keeps_the_order": false, "magnon_bandwidth_meV": null, "mean_spins_with_what_they_induce_μB": {"Eu": 7.0}, "chief_couplings": [{"pair": "Eu–Eu", "distance_Å": 4.35, "neighbours": 2, "J_meV": 0.7}, {"pair": "Eu–Eu", "distance_Å": 8.75, "neighbours": 2, "J_meV": -0.02}]}, "structure": {"cell": {"a": 18.599, "b": 4.348, "c": 8.746, "beta": 101.82}, "sites": [["Eu", "2a", 0, 0, 0], ["Ge", "4i", 0.33, 0, 0.66], ["I", "4i", 0.1766, 0, 0.1026], ["I", "4i", 0.1671, 0, 0.5792], ["I", "4i", 0.4978, 0, 0.732]], "relaxed_in": "r²SCAN+rVV10", "starting_structure": "a guess, made by putting other elements into another crystal's structure, and relaxing or resizing it with learned potentials"}, "ground_state": {"method": "r²SCAN+rVV10", "program": "dft", "energy_above_hull_meV_per_atom": 17, "magnetic_order": "ferromagnetic", "kind_of_order_is_decided_in_this_method": false}, "notes_on_the_results": {"notes": ["Europium's couplings are weak, so they can be sensitive to the PAW data, to the U, and to the orbitals on which that acts, which here are orthogonalised pseudo-atomic ones.", "In this calculation it is an insulator.", "All of one atom's couplings add up to: Eu +1.35 meV. The model fades them out between 7 and 14 Å, and each sum is of the faded ones, though the chief couplings are given whole.", "Cooled in UppASD, the model ends in a spiral or canted state, 0.04 meV per spin below this order. That gain is 6.3% of the cooled state's energy. In that state the Eu–Eu pairs at 8.75 Å that are parallel in this order have a mean cosine of −1.00, and the Eu–Eu pairs at 9.77 Å that are parallel in this order have a mean cosine of −1.00.", "In a classical Monte Carlo (UppASD) the cooled state orders at 0.96 K, against 5.6 K in mean field. Since that state isn't the collinear order that was calculated, neither of its temperatures is given as a value. In one direction its order has next to no stiffness, since its layers or chains are hardly coupled or since couplings cancel, and a lone layer or chain of such spins never quite orders. So the Monte Carlo's figure is only an estimate: the temperature at which the order spreads across the finite sample that was simulated, or across one of its layers. Whether and where the real crystal orders would depend on its anisotropy and on quantum fluctuations, which are left out.", "The response is on a k-mesh of 64 points, with a smearing of 0.05 eV.", "The remaining notes are on the crystal's structure and ground state.", "The magnetic order is undecided, since the lowest states are too close to rank with confidence."]}, "run_times": {"this_property": ["r²SCAN+U single point (9 atoms, 48 k-points, spin-polarised, light settings): 32 s on 4 vCPUs (Intel Xeon).", "r²SCAN+U single point with exchange couplings (9 atoms, 64 k-points, spin-polarised): 6.2 min on 4 vCPUs (Intel Xeon).", "UppASD, classical Heisenberg Monte Carlo temperature scan with the model's ground state (1 spin and 16 couplings per cell, supercells of some thousands of spins): 2.2 min on 2 vCPUs (AMD EPYC).", "Together these used 31 vCPU-minutes."]}}